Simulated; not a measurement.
{"formula": "NpF5", "space_group": "I4/m", "property": "effective masses", "method": {"name": "r²SCAN+rVV10 without spin–orbit coupling or phonons, as the bare bands' conductivity masses, averaged over each edge's carriers at 300 K", "program": "The DFT code and BoltzTraP2 26.3.1"}, "notes": ["A carrier's mass is the harmonic mean over directions.", "The distance to the next band is the least at one k-point, among the states within 0.1 eV of the edge.", "The masses are averaged over magnetic domains.", "The moments are held in their order, which a real crystal may have lost at 300 K. Another order, even of nearly the same energy, can halve or double a heavy mass.", "Values are capped at 50 mₑ. A heavier mass is only rough, and the interpolation's noise can make it far too light.", "In reality an actinide's 5f bands are much changed by spin–orbit coupling and by correlation, which are left out, so the figures for any edge that is made of them are only a rough guide.", "The remaining notes are on the crystal's structure and ground state.", "A partly filled 5f shell has several states in r²SCAN, and a calculation can end in one that is up to 0.1 eV per atom above the lowest, with another gap and another ranking of the magnetic orders.", "The ground state's moments on neptunium are the spins alone, without the orbital moments that spin–orbit coupling brings. The real moments on neptunium, and their order, may be quite different, or they may vanish.", "r²SCAN puts the filled 5f levels of neptunium too high and the empty ones too low, so the real gap may be much wider than r²SCAN's, as it was by 1.5 to 2 eV in our tests of three dioxides.", "r²SCAN+rVV10 can choose the wrong magnetic order, or give one to a crystal that really has none."], "caution": "Some of these results are doubtful; see the notes after them.", "structure": {"cell": {"a": 6.332, "c": 4.464}, "sites": [["Np", "2a", 0, 0, 0], ["F", "2b", 0, 0, 0.5], ["F", "8h", 0.1107, 0.2969, 0]], "relaxed_in": "r²SCAN+rVV10", "starting_structure": "a calculated one from the Alexandria database"}, "values": {"electron_mass_mₑ": "over 50", "electron_masses_by_direction_mₑ": {"in the ab plane": "over 50", "along c": "over 50"}, "electron_density_of_states_mass_mₑ": 38, "effective_density_of_conduction_states_at_300_K_per_cm3": 5.9e+21, "distance_to_the_next_conduction_band_of_its_spin_eV": 0.12, "hole_mass_mₑ": "over 50", "hole_masses_by_direction_mₑ": {"in the ab plane": "over 50", "along c": "over 50"}, "hole_density_of_states_mass_mₑ": 46, "effective_density_of_valence_states_at_300_K_per_cm3": 7.8e+21, "distance_to_the_next_valence_band_of_its_spin_eV": 0.36}, "ground_state": {"method": "r²SCAN+rVV10", "program": "dft", "energy_above_hull_meV_per_atom": 22, "magnetic_order": "antiferromagnetic"}, "notes_on_the_results": {"notes": ["Electrons: 400 mₑ in the ab plane and 780 along c, with a harmonic mean of 470. Their density-of-states mass, with all bands and valleys, is 38.3 mₑ. At the edge's own wavevector, the next band of its spin lies 0.15 eV higher. Among the states within 0.1 eV of the edge, that vertical distance falls to about 0.12 eV.", "Holes: 860 mₑ in the ab plane and 1200 along c, with a harmonic mean of 950. Their density-of-states mass, with all bands and valleys, is 45.9 mₑ. At the edge's own wavevector, the next band of its spin lies 0.41 eV lower. Among the states within 0.1 eV of the edge, that vertical distance falls to about 0.36 eV.", "The gap of these bands, 1.47 eV, is well under HSE06's, 3.76, so their edges may be other states than the real ones, or have other shapes.", "The magnetic cell is twice as large as the crystal's primitive cell. That folds the bands, so the next band can be the same one, brought from another wavevector.", "The remaining notes are on the crystal's structure and ground state.", "Learned potentials relaxed some other structures of this formula and put them higher, and DFT didn't calculate them, so one may still be lower.", "In its magnetic order, a distortion strains the crystal by up to 1.3% and shifts atoms by up to 0.02 Å, which is averaged out in the structure that is given."], "on_the_method": {"known_error": "We have no test on magnets or on bands as narrow as its electrons' and holes', whose masses depend strongly on the functional, and whose real carriers often hop as small polarons."}}, "run_times": {"this_property": ["r²SCAN+rVV10 single point with band energies, 7 runs (12 atoms, 240 k-points, spin-polarised): from 33 s (bands at 170 k-points) to 2.1 min (bands at 40 k-points) on 16 vCPUs, summing to 9.4 min.", "BoltzTraP2, band interpolation and Boltzmann transport (12 atoms, 10 bands, 170 irreducible k-points): 7 s on 4 vCPUs (Intel Xeon).", "Together these used 2.5 vCPU-hours."]}}